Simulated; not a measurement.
{"formula": "Rb3Bi2PuS6", "space_group": "C2/m", "property": "band gap", "method": {"name": "HSE06, without phonons or spin–orbit coupling", "program": "dft", "known_error": "We have no test on such magnets, and in our tests on four magnetic dioxides of actinides HSE06 missed the measured gap by 0.3 eV on average."}, "notes": ["Whether the gap is direct is judged in the zone of the magnetic cell, which is twice as large as the crystal's primitive cell and folds its bands.", "Spin–orbit coupling, which is left out, may narrow this gap.", "In our tests on 266 insulators with bismuth, it took 0.45 eV off the gap in the median, and up to 1.7.", "HSE06 with spin–orbit coupling isn't set up here for magnets.", "The remaining notes are on the crystal's structure and ground state.", "A partly filled 5f shell has several states in r²SCAN, and a calculation can end in one that is up to 0.1 eV per atom above the lowest, with another gap and another ranking of the magnetic orders.", "r²SCAN puts the filled 5f levels of plutonium too high and the empty ones too low, so the real gap may be much wider than r²SCAN's.", "The ground state's two gaps alone don't show whether spin–orbit coupling has inverted the bands.", "r²SCAN+rVV10 can choose the wrong magnetic order, or give one to a crystal that really has none."], "caution": "The crystal's structure or ground state is in some doubt; see the notes after the results.", "values": {"band_gap_eV": 2.66, "gap_type": "indirect", "least_direct_gap_eV": 2.71, "band_gap_with_spin_orbit_eV": null}, "structure": {"cell": {"a": 7.202, "b": 12.442, "c": 7.979, "beta": 107.58}, "sites": [["Rb", "2a", 0, 0, 0], ["Rb", "4g", 0, 0.3312, 0], ["Bi", "4h", 0, 0.1665, 0.5], ["Pu", "2d", 0, 0.5, 0.5], ["S", "4i", 0.2354, 0, 0.702], ["S", "8j", 0.2322, 0.3348, 0.6995]], "relaxed_in": "r²SCAN+rVV10", "starting_structure": "a calculated one from the Alexandria database"}, "ground_state": {"method": "r²SCAN+rVV10", "program": "dft", "energy_above_hull_meV_per_atom": 0, "band_gap_eV": 1.03, "band_gap_with_spin_orbit_eV": 0.55, "magnetic_order": "antiferromagnetic"}, "notes_on_the_results": {"notes": ["The remaining notes are on the crystal's structure and ground state.", "The ground state's moments on plutonium are the spins alone, without the orbital moments that spin–orbit coupling brings. The real moments on plutonium, and their order, may be quite different, or they may vanish."]}, "run_times": {"this_property": ["HSE06 single point with band energies, 2 runs (24 atoms, 12 k-points, bands at 7 k-points, spin-polarised): 16 to 20 min each on 32 vCPUs (Intel Xeon).", "PBEsol+U single point, 2 runs (24 atoms, 4 k-points, spin-polarised): 34 to 56 s each on 4 vCPUs (Intel Xeon).", "PBEsol+U single point (24 atoms, 4 k-points, spin-polarised): 63 s on 16 vCPUs (Intel Xeon).", "PBEsol+U search for the lowest filling of the orbitals (24 atoms, 4 k-points, spin-polarised, light settings): 4.2 min on 4 vCPUs (Intel Xeon).", "Together these used 20 vCPU-hours."]}}